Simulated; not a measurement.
{"formula": "Sr(VO)2(PO4)2·4H2O", "space_group": "Cc", "property": "a calculation that gave no result", "of": {"calculation": "Bader's analysis"}, "method": {"name": "Bader's analysis, for the crystal as relaxed in r²SCAN+U (U = 1 eV on V)", "program": "dft"}, "notes": ["The remaining notes are on the crystal's structure and ground state.", "r²SCAN+U can choose the wrong magnetic order, or give one to a crystal that really has none.", "A U can give moments to a compound with one d electron that really has none, as it does the metal SrVO₃, and VO₂, whose ions really pair."], "caution": "The crystal's structure or ground state is in some doubt; see the notes after the results.", "structure": {"cell": {"a": 9.015, "b": 8.996, "c": 12.818, "beta": 100.48}, "sites": [["Sr", "4a", 0.0067, 0.1902, 0.0009], ["V", "4a", 0.1226, 0.1098, 0.7044], ["V", "4a", 0.1484, 0.3853, 0.2925], ["H", "4a", 0.0575, 0.144, 0.4488], ["H", "4a", 0.2254, 0.5014, 0.5004], ["H", "4a", 0.2049, 0.0682, 0.5059], ["H", "4a", 0.1967, 0.3403, 0.5409], ["H", "4a", 0.3415, 0.288, 0.0595], ["H", "4a", 0.2966, 0.3166, 0.9345], ["H", "4a", 0.4176, 0.0039, 0.4323], ["H", "4a", 0.4327, 0.0248, 0.0549], ["P", "4a", 0.386, 0.1403, 0.2455], ["P", "4a", 0.3864, 0.3598, 0.7478], ["O", "4a", -0.002, 0.4619, 0.8169], ["O", "4a", 0.0044, 0.2287, 0.3264], ["O", "4a", 0.0992, 0.0874, 0.5135], ["O", "4a", 0.111, 0.3689, 0.1663], ["O", "4a", 0.1381, 0.1164, 0.8306], ["O", "4a", 0.2136, 0.3957, 0.4786], ["O", "4a", 0.2591, 0.315, 1.0008], ["O", "4a", 0.2588, 0.0533, 0.1765], ["O", "4a", 0.277, 0.2558, 0.6757], ["O", "4a", 0.3053, 0.4561, 0.8186], ["O", "4a", 0.3243, 0.2442, 0.323], ["O", "4a", 0.3886, 0.0404, 0.4977], ["O", "4a", 0.4599, 0.4544, 0.6705], ["O", "4a", 0.4655, 0.2278, 0.167]], "relaxed_in": "r²SCAN+U (U = 1 eV on V)", "starting_structure": "a measured one from the Crystallography Open Database"}, "ground_state": {"method": "r²SCAN+U", "program": "dft", "energy_above_hull_meV_per_atom": 0, "magnetic_order": "ferromagnetic", "kind_of_order_is_decided_in_this_method": false}, "notes_on_the_results": {"notes": ["The DFT code has no result, since this run didn't finish.", "The remaining notes are on the crystal's structure and ground state.", "The magnetic order is undecided, since the lowest states are too close to rank with confidence.", "The gap depends on the order: in r²SCAN+U and on the same k-points, another state, with opposed spins and no net moment, has a gap that is 0.23 eV wider."]}, "run_times": {"this_calculation": ["r²SCAN+U single point with Bader charges, stopped by an error, 3 runs (54 atoms, 72 k-points, spin-polarised): 3.2 to 6.4 min each on 16 vCPUs (AMD EPYC), summing to 14 min."]}}